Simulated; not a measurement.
{"formula": "Fe4CoGa", "space_group": "P4/mmm", "property": "relaxed structure and formation energy", "method": {"name": "r²SCAN", "program": "dft", "known_error": "On magnetic metals in our tests, it missed measured formation enthalpies by 0.08 eV per atom and volumes by 2% on average. Its competing phases and elements may have used one too. Put on one zero, their energies agreed within 0.13 meV per atom in nine of ten, but about one magnetic run in fifty ended in another state."}, "notes": ["A learned potential took the relaxation's first steps, and DFT finished it. No distortion of lower symmetry was looked for, except any that an order of spins or orbitals brings, so the crystal may be unstable against one.", "The hull is built from a list of measured and predicted phases of these elements, in the same method. Most of those were relaxed by a learned potential and then loosely by DFT, which in a few left the potential's cell as it was.", "In our tests the cohesive energies of 22 transition metals missed by 0.4 eV per atom on average, and a compound carries its elements' errors in proportion.", "The states at the Fermi level are averaged over about 0.1 eV.", "A label such as Fe1 counts that element's sites, in the structure's order.", "The formation energy is relative to ferromagnetic bcc Fe, ferromagnetic fcc Co (lower in r²SCAN than its usual form) and α-Ga.", "Our list of phases has no other structure of this formula, so none was compared.", "r²SCAN puts the magnetic metals Cr, Fe and Co too low in energy beside many of their compounds, so one that has been made can seem unstable, most of all where that element is among its competing phases. In our tests, the formation energies of CoSb, Co₂P, Zr₂Co, HfCo₂, FeGe, FeSi and Cr₃Si lay about 0.1 to 0.2 eV per atom above measured ones, but those of Pt's alloys with Cr or Fe (CrPt₃, FePt, FePt₃ and Fe₃Pt) lay about as far below.", "r²SCAN can give a metal moments that are too large, or that the real one lacks, and can choose the wrong order."], "values": {"formation_energy_eV_per_atom": -0.078, "energy_above_hull_meV_per_atom": 80, "cohesive_energy_eV_per_atom": 4.45, "band_gap_eV": 0.0, "states_at_fermi_level_per_eV_per_atom": 0.54, "unenhanced_sommerfeld_coefficient_mJ_per_K2_per_mol_of_atoms": 1.27, "density_g_per_cm3": 8.17, "volume_Å3_per_atom": 11.92, "magnetic_order": "ferromagnetic", "kind_of_order_is_decided_in_this_method": true, "net_moment_μB_per_formula_unit": 12.24, "dimensions_of_bonding": 3, "is_polar": false, "nearest_neighbours_Å": {"Fe–Co": 2.49, "Fe–Fe": 2.49, "Fe–Ga": 2.51}, "neighbours": {"Fe1": "5 Fe (4 at 2.49 and 1 at 2.78 Å), 4 Ga at 2.51 Å and 1 Co at 2.70 Å", "Fe2": "5 Fe (4 at 2.49 and 1 at 2.70 Å), 4 Co at 2.49 Å and 1 Ga at 2.74 Å", "Co": "10 Fe (8 at 2.49 and 2 at 2.70 Å)", "Ga": "10 Fe (8 at 2.51 and 2 at 2.74 Å) and 4 Ga at 2.96 Å"}, "shortest_distances_of_other_pairs_Å": {"Co–Co": 2.96}, "lowest_mixture_of_other_formulas": [{"formula": "Fe3Ga", "space_group": "Pm-3m", "share_of_atoms": 0.627, "formation_energy_eV_per_atom": -0.126, "structure_is_from": "the Materials Project"}, {"formula": "Fe9Co7", "space_group": "Pm-3m", "share_of_atoms": 0.314, "formation_energy_eV_per_atom": -0.205, "structure_is_from": "the Materials Project"}, {"formula": "Fe2Co3Ga", "space_group": "P-3m1", "share_of_atoms": 0.059, "formation_energy_eV_per_atom": -0.25, "structure_is_from": "Alexandria"}], "energy_above_that_mixture_meV_per_atom": 80}, "structure": {"cell": {"a": 2.957, "c": 8.177}, "sites": [["Fe", "2g", 0, 0, 0.3301], ["Fe", "2h", 0.5, 0.5, 0.1653], ["Co", "1a", 0, 0, 0], ["Ga", "1d", 0.5, 0.5, 0.5]], "relaxed_in": "r²SCAN", "before_relaxation": {"source": "a calculated one from the Alexandria database", "space_group": "P4/mmm", "cell": {"a": 2.926, "c": 8.308}, "sites": [["Fe", "2g", 0, 0, 0.3273], ["Fe", "2h", 0.5, 0.5, 0.1661], ["Co", "1a", 0, 0, 0], ["Ga", "1d", 0.5, 0.5, 0.5]]}}, "run_times": {"relaxation_and_ground_state": ["The learned potential PET-OMat, first guess at the structure, which DFT may not use (6 atoms): 9 s on 4 vCPUs (Intel Xeon).", "r²SCAN single point, 30 runs: from 5 s (6 atoms, 588 k-points, light settings) to 95 s (24 atoms, 192 k-points, spin-polarised, light settings) on 4 vCPUs, summing to 14 min.", "r²SCAN relaxation, 2 runs (6 atoms, spin-polarised): 14 s (486 k-points, 6 steps) and 17 s (1,152 k-points, 4 steps) on 4 vCPUs (AMD EPYC 9R45).", "r²SCAN relaxation, 3 runs (12 atoms, spin-polarised): from 8 s (324 k-points, 6 steps) to 16 s (280 k-points, 7 steps) on 16 vCPUs (AMD EPYC), summing to 34 s.", "r²SCAN single point, 6 runs (spin-polarised, light settings): from 98 s (6 atoms, 588 k-points) to 15 min (12 atoms, 392 k-points) on 4 vCPUs, summing to 38 min.", "r²SCAN single point with band energies (6 atoms, 1,152 k-points, bands at 288 k-points, spin-polarised): 46 s on 4 vCPUs (Intel Xeon Platinum 8488C).", "Together these used 3.7 vCPU-hours."]}}